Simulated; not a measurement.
{"formula": "SrCaZnBi2", "space_group": "Cmc2_1", "property": "vacancy", "of": {"defect": "Zn vacancy", "charge": 0}, "method": {"name": "r²SCAN+rVV10 supercell, relaxed in a fixed cell", "program": "dft", "known_error": "In 25 pure metals the vacancy's energy was 0.3 eV from the measured one on average and up to 1.1 eV off, and five vacancies other than O's in compounds with a gap were 0.2 to 1.1 eV too low; no alloy or metallic compound was checked, and of magnetic compounds only two oxides, whose O vacancies were 0.3 and 0.9 eV too high."}, "notes": ["It is in a supercell of 60 atoms that repeats every 13.5 Å.", "In the compound the chemical potential of Zn is at most its element's, and wherever it is lower, the vacancy costs less by as much.", "This functional tends to spread holes that may really be localised, with a distortion and a deep level, and no starting structure was made to localise a single one.", "Only the neutral defect was calculated, though in a crystal with a gap a charged one may cost less.", "The values leave out spin–orbit coupling.", "The remaining notes are on the crystal's structure and ground state.", "Without spin–orbit coupling, the gap in r²SCAN+rVV10 of a compound of Pb, Bi or Po can be far wider than the real one, as it is in PbTe and Bi₂Te₃.", "With spin–orbit coupling a gap in r²SCAN+rVV10 is usually too narrow, so it needn't be nearer the real one than the gap without."], "caution": "Some of these results are doubtful; see the notes after them.", "structure": {"cell": {"a": 4.693, "b": 17.901, "c": 7.327}, "sites": [["Sr", "4a", 0, 0.2024, 0], ["Ca", "4a", 0, 0.0142, 0.2841], ["Zn", "4a", 0, 0.4105, 0.124], ["Bi", "4a", 0, 0.1637, 0.5214], ["Bi", "4a", 0, 0.4341, 0.5093]], "relaxed_in": "r²SCAN+rVV10", "starting_structure": "a calculated one, made by putting other elements into a structure from the Materials Project or the Crystallography Open Database and relaxing it with the learned potential PET-OMat"}, "values": {"formation_energy_with_its_atom_put_in_its_element_eV": 0.7, "the_same_with_no_atom_moved_eV": 0.98, "element_as": "hcp Zn (space group P6_3/mmc)", "change_of_net_moment_muB": 0.0}, "ground_state": {"method": "r²SCAN+rVV10", "program": "dft", "energy_above_hull_meV_per_atom": 0, "magnetic_order": "none"}, "notes_on_the_results": {"notes": ["Relaxing moves the nearest atoms: 4 Bi by between 0.04 Å inwards and 0.09 Å outwards; 2 Ca by 0.24 Å inwards.", "The crystal's gap in r²SCAN+rVV10 is 0.27 eV, and the vacancy leaves 2.0 holes in the valence band or near it. Electrons or holes crowd the band of so small a cell, and an estimate of that, 0.44 eV, has been taken off the energy. Even so, the vacancy's energy can lie 0.5 eV from a lone one's.", "A learned potential (PET-OMat) gave DFT its first guess, and found no other low minimum by pushing the atoms around this vacancy."]}, "run_times": {"this_property": ["The learned potential PET-OMat, relaxations of a supercell with a vacancy (59 atoms, 1 defect position): 34 s on 16 vCPUs (AMD EPYC).", "r²SCAN+rVV10 relaxation in a fixed cell, 2 runs (8 k-points): 36 s (59 atoms, 5 steps) and 45 s (60 atoms, 4 steps) on 16 vCPUs (AMD EPYC).", "r²SCAN+rVV10 single point, 4 runs (59 atoms): from 26 s (8 k-points) to 96 s (3×3×3 k-mesh) on 16 vCPUs (AMD EPYC), summing to 4.3 min.", "r²SCAN+rVV10 single point, 2 runs (10 atoms): 16 s (48 k-points) and 28 s (162 k-points) on 4 vCPUs (AMD EPYC).", "Together these used 1.7 vCPU-hours.", "Its runs, timed or not, include those on the perfect crystal, but not any shared ones behind its element's energy."]}}